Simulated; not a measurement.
{"formula": "IrNb4Se10", "space_group": "P-1", "property": "orbital make-up of the electronic states", "method": {"name": "r²SCAN+rVV10, with Löwdin's projections of the states", "program": "our DFT code", "known_error": "In our tests on 61 crystals, our DFT code and VASP agreed within 0.05 eV on a centre and 1 point on a share nine times in ten, but another choice of orbitals often changes a share by 10 to 60% of itself, and typically moves a centre by 0.1 eV, or by 0.3 for an early metal's d and 0.7 for a metal's p."}, "notes": ["Our DFT code projects the states on free atoms' orbitals, made orthogonal by Löwdin's method, and our own script averages over energy, so counts and shares are approximate.", "A shell's centre is the mean energy of the middle 80% of its filled states, over all its element's atoms, and its marks are the means around their 10% and 90% points. Its count includes its share of the bonds, so a formally empty shell has one too.", "Energies are from the Fermi level, and states are counted down to −12 eV, or −17 for Nb 4d and Se 4p. A shell may have gaps between its marks, so its centre is a mean and needn't be a level. Weight in a distant band can pull a mark far out, and the centre too.", "Densities of states are of both spins, and are converged to about 5%, except beside narrow peaks and in dips. Those at the Fermi level are averaged over about 0.1 eV, so beside a steep edge they take in its tail.", "The rest of the states lies in shells that aren't named, such as most elements' outer s, or in no orbital, as between the atoms. Most metals' empty p shells aren't projected on, so their neighbours' counts and shares take in part of that weight.", "These states are calculated without spin–orbit coupling, which would split Ir 5d and Se 4p."], "caution": "The crystal's structure or ground state is in some doubt; see the notes after the results.", "values": {"filled_shells": {"Ir 5d": {"electrons_per_atom": 7.7, "centre_eV": -3.43, "lower_mark_eV": -5.5, "upper_mark_eV": -1.1}, "Nb 4d": {"electrons_per_atom": 4.0, "centre_eV": null, "lower_mark_eV": null, "upper_mark_eV": -0.7}, "Se 4p": {"electrons_per_atom": 4.3, "centre_eV": -3.53, "lower_mark_eV": -5.6, "upper_mark_eV": -1.4}}, "states_at_the_fermi_level_per_eV_per_atom": 0.36, "mean_states_per_eV_per_atom_in_ranges_from_the_fermi_level": {"−1.5 to 0 eV": 0.41, "−0.3 to 0 eV": 0.23, "0 to 0.3 eV": 0.24, "0 to 1.5 eV": 0.58}, "shares_at_the_fermi_level_percent": {"Nb 4d": 65, "Se 4p": 25, "Ir 5d": 6, "the rest": 4}, "states_at_the_fermi_level_per_eV_per_atom_of_its_element": {"Ir 5d": 0.33, "Nb 4d": 0.88, "Se 4p": 0.13}}, "structure": {"cell": {"a": 6.052, "b": 7.242, "c": 8.811, "alpha": 69.82, "beta": 69.91, "gamma": 88.4}, "sites": [["Ir", "1a", 0, 0, 0], ["Nb", "2i", 0.2407, 0.4056, 0.5934], ["Nb", "2i", 0.3281, 0.8034, 0.2046], ["Se", "2i", 0.0612, 0.7502, 0.5073], ["Se", "2i", 0.0979, 0.6455, 0.0916], ["Se", "2i", 0.2802, 0.1594, 0.0866], ["Se", "2i", 0.3299, 0.0524, 0.7145], ["Se", "2i", 0.4891, 0.5523, 0.7125]], "relaxed_in": "r²SCAN+rVV10", "starting_structure": "a calculated one from the Materials Project"}, "ground_state": {"method": "r²SCAN+rVV10", "program": "our DFT code", "energy_above_hull_meV_per_atom": 70, "magnetic_order": "none", "kind_of_order_is_decided_in_this_method": false}, "notes_on_the_results": {"notes": ["Part of Nb 4d lies far down, among the s bands, which pull its lower mark down to −8.7 eV, and can pull its centre too, which comes out at −3.38 eV, so neither is given as a value.", "Within 1.5 eV of the Fermi level the density of states, per eV and atom and averaged over about 0.1 eV, is highest (1.04) at the upper end of that range. Within 1.5 eV of the Fermi level it is lowest (0.10) at −0.25 eV.", "The remaining notes are on the crystal's structure and ground state.", "The magnetic order is undecided, since the lowest states are too close to rank with confidence."]}, "run_times": {"this_property": ["Our DFT code, r²SCAN+rVV10 single point with density of states (15 atoms, 210 k-points, 1,080-point k-mesh for the density of states): 1.8 min on 16 vCPUs (AMD EPYC)."]}}